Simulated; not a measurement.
{"formula": "Zr3Pd4Bi2Sb2", "space_group": "I-42m", "property": "effective masses", "method": {"name": "r²SCAN without spin–orbit coupling or phonons, as the bare bands' conductivity masses, averaged over each edge's carriers at 300 K", "program": "The DFT code and BoltzTraP2 26.3.1", "known_error": "In our tests against HSE06 with spin–orbit coupling, r²SCAN's mean masses were 8% off for the electrons of 12 semiconductors and 13% off for the holes of nine, which were mostly too light."}, "notes": ["A carrier's mass is the harmonic mean over directions.", "The distance to the next band is the least at one k-point, among the states within 0.1 eV of the edge.", "Spin–orbit coupling on its heavy atoms can change the masses markedly.", "Coordinates of k are in the reciprocal axes of the conventional cell."], "caution": "The crystal's structure or ground state is in some doubt; see the notes after the results.", "values": {"electron_mass_mₑ": 0.72, "electron_masses_by_direction_mₑ": {"in the ab plane": 0.87, "along c": 0.52}, "electron_density_of_states_mass_mₑ": 1.1, "effective_density_of_conduction_states_at_300_K_per_cm3": 2.7e+19, "conduction_bottom_at": "zone-boundary point k = (0, 0, 1)", "distance_to_the_next_conduction_band_eV": 0.0, "hole_mass_mₑ": 0.76, "hole_masses_by_direction_mₑ": {"in the ab plane": 0.75, "along c": 0.79}, "hole_density_of_states_mass_mₑ": 2.4, "effective_density_of_valence_states_at_300_K_per_cm3": 9.1e+19, "valence_top_at": "Γ", "distance_to_the_next_valence_band_eV": 0.0}, "structure": {"cell": {"a": 6.44, "c": 12.498}, "sites": [["Zr", "2a", 0, 0, 0], ["Zr", "4d", 0, 0.5, 0.25], ["Pd", "8i", 0.2362, 0.2362, 0.1255], ["Bi", "4e", 0, 0, 0.2669], ["Sb", "4c", 0, 0.5, 0]], "relaxed_in": "r²SCAN", "starting_structure": "a calculated one from the Open Quantum Materials Database"}, "ground_state": {"method": "r²SCAN", "program": "dft", "energy_above_hull_meV_per_atom": 10, "magnetic_order": "none"}, "notes_on_the_results": {"notes": ["The remaining notes are on the crystal's structure and ground state.", "Without spin–orbit coupling, a narrow gap in r²SCAN of a compound of Sb, Te, Hg or Tl can be too wide as well as too narrow."]}, "run_times": {"this_property": ["r²SCAN single point with band energies (11 atoms, 5×5×5 k-mesh, bands at 27 k-points): 17 s on 4 vCPUs (AMD EPYC).", "r²SCAN single point with band energies, 5 runs (11 atoms, 5×5×5 k-mesh): from 21 s (bands at 166 k-points) to 37 s (bands at 320 k-points) on 16 vCPUs (AMD EPYC), summing to 2.5 min.", "BoltzTraP2, band interpolation and Boltzmann transport (11 atoms, 7 bands, 658 irreducible k-points): 13 s on 4 vCPUs (AMD EPYC).", "Together these used 43 vCPU-minutes."]}}